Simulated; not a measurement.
{"formula": "Rb2CeI4Cl2", "space_group": "C2/m", "property": "spin–orbit splittings at the band edges", "method": {"name": "r²SCAN with spin–orbit coupling", "program": "dft", "known_error": "In our tests on 11 semiconductors with no atom heavier than tellurium, r²SCAN's split-off energies were typically 5% under the measured ones (in Carrier and Wei, arXiv:cond-mat/0403409), while its gaps are usually too narrow, and its spin splittings have had only one test against measurement (Sakano et al., arXiv:1205.3005)."}, "notes": ["The bands, and so the gap, were made self-consistent with spin–orbit coupling, with no atom moved.", "The crystal has an inversion, which with time reversal keeps every level twofold, so no band's spins are split.", "Coordinates of k are in the reciprocal axes of the conventional cell.", "The remaining notes are on the crystal's structure and ground state.", "With spin–orbit coupling a gap in r²SCAN+rVV10 is usually too narrow, so it needn't be nearer the real one than the gap without."], "caution": "The crystal's structure or ground state is in some doubt; see the notes after the results.", "structure": {"cell": {"a": 13.13, "b": 8.295, "c": 6.537, "beta": 98.95}, "sites": [["Rb", "4i", 0.3419, 0, 0.7076], ["Ce", "2a", 0, 0, 0], ["I", "8j", 0.106, 0.2599, 0.7859], ["Cl", "4i", 0.153, 0, 0.3025]], "relaxed_in": "r²SCAN+rVV10", "starting_structure": "a calculated one from the Alexandria database"}, "values": {"r²SCAN_gap_without_the_coupling_eV": 0.96, "r²SCAN_gap_with_the_coupling_eV": 0.85, "valence_top_at": "near k = (0.37, 0.01, 0.28)", "conduction_bottom_at": "zone-boundary point k = (1, 0, 0)", "valence_spin_splitting_meV": 0, "valence_spin_splitting_coefficient_α_eV_Å": 0, "conduction_spin_splitting_meV": 0, "conduction_spin_splitting_coefficient_α_eV_Å": 0}, "ground_state": {"method": "r²SCAN+rVV10", "program": "dft", "energy_above_hull_meV_per_atom": 59, "magnetic_order": "none"}, "notes_on_the_results": {"notes": ["Without the coupling, neither edge is a threefold level that lies clear of the other bands, so no split-off energy is given.", "The remaining notes are on the crystal's structure and ground state.", "At its size, the gap in r²SCAN+rVV10 is typically 20 to 40% too narrow, by our tests, and can be under half the real one."]}, "run_times": {"this_property": ["r²SCAN single point, 2 runs (9 atoms): 14 s (30 k-points) and 33 s (120 k-points) on 4 vCPUs (Intel Xeon).", "r²SCAN single point with band energies (9 atoms, 72 k-points, bands at 125 k-points): 19 s on 16 vCPUs (Intel Xeon).", "r²SCAN single point with band energies (9 atoms, 72 k-points, bands at 36 k-points): 37 s on 4 vCPUs (Intel Xeon).", "r²SCAN+SOC single point with band energies (9 atoms, 48 k-points, with a search for the band edges over many further k-points): 30 s on 16 vCPUs (Intel Xeon).", "Together these used 19 vCPU-minutes."]}}